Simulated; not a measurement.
{"fragment": "OH", "formula": "HO", "covered_by": "C6H6*, 3 in the cell, or 1.7 a nm²", "abbreviations": {"C6H6": "benzene, C6H6"}, "face": "Mo(110)", "about": "Part of a network of reactions for the thermal atomic layer deposition of Mo on itself. The slab was cut from the crystal at rev-vdW-DF2's lattice (a = 3.149 Å), and is 6.7 Å thick, with its lowest 50% of atoms held. In rev-vdW-DF2's tests of this slab with Cl, CO and an adatom, a finer k-mesh than the energies' moved an energy of adsorption by up to 0.03 eV (1.5%), a wider cell (where the site was the same) by 0.02 eV (0.8%), and more held layers by 0.02 eV (0.9%), where the percentages are of those energies' mean size. ", "method": "Plane-wave PAW DFT in our DFT code. rev-vdW-DF2 made the structures and vibrations, from starts that learned potentials proposed, and r²SCAN+rVV10, optB88-vdW and RPBE are single points on those structures. optB88-vdW is close kin to rev-vdW-DF2, so their agreement shows little. RPBE has no dispersion, so it binds large fragments too weakly, to the slab and to each other. A star marks what is adsorbed. Energies are electronic, with no zero-point energy unless they say so. PET-MAD ran with D3 dispersion. The slab is Mo100, with its lowest 50 atoms held, in a cell of 1.75 nm² by 22.5 Å, with a dipole correction. Its k-mesh is 2×2 shifted for structures and 3×3 for energies, which are extrapolated from a Gaussian smearing of 0.2 eV. Each energy had a search for lower electronic states. rev-vdW-DF2's also tested for a magnet, and the other methods have spin only where it found one. In a bond or a structure the slab's atoms are marked (s) and the layer's (l), and z is from the slab's highest atom under the layer alone. Atoms count as bonded within 1.22 times the sum of their covalent radii plus 0.1 Å, and hollows of different stacking aren't told apart. Wavenumbers are with the slab held still, so by the reduced mass the stretch of a bond to one of its atoms is too low, by up to about half where that atom is much the lighter. The layer is held still too, so the stretch of a heavy atom's bond to one of its light atoms can be several times too low. The layer's copies are spectators, and whatever the equation names is added to them. Every structure has that same count, which stay whole on the slab but are arranged anew, and its energy is taken against the layer alone, as its own search arranged it, which needn't be the lowest way. What is added can squeeze the spectators into the rest of a small cell, which can cost more than on a wide face at this coverage. Only a metal atom that is added, bare or in a complex, may bond to spectators, and not if one of its ligands is their like. Any other bond to one counts as another species, and so as another step. Whether such a layer would form, or last at a process's temperature, isn't tested here.", "the_layer_alone_in_rev-vdW-DF2": {"copies_by_their_bonds": {"C to 1 Mo (×3); C to 2 Mo (×2); C to 3 Mo": 3}}, "known_errors": ["Against 9 binding energies of H, O and small molecules on Ru, Rh and Ir, derived from measurements, the mean absolute error was 0.33 eV (29% of the mean size) in rev-vdW-DF2, 0.49 (43%) in r²SCAN+rVV10, 0.33 (29%) in optB88-vdW and 0.29 (25%) in RPBE. In rev-vdW-DF2, all of them were too strong. RPBE's error is mostly that of NH₃ and two alkanes, which it binds too weakly or not at all. In rev-vdW-DF2, 7 differences between them of over 0.2 eV (0.61 on average) were 25% off, and 100% had the right sign. So rev-vdW-DF2 missed our pass mark (0.2 eV and 25%, with differences under 50% off and 85% right in sign). Trends between faces are barely tested. No measured case had a halogen, a precursor or a large ligand, or was on Mo or a compound.", "That check is of clean faces. Among spectators only two values were checked, water's binding among O on Ru and CO's barrier to burning among O on Rh (with 0.44 of a layer, against the measured 0.5), and the mean absolute error was 0.18 eV (20% of the mean size) in rev-vdW-DF2, 0.33 (37%) in r²SCAN+rVV10, 0.18 (21%) in optB88-vdW and 0.27 (30%) in RPBE. These are too few for a pass.", "A lower arrangement may exist. A fragment that is no step's reactant has seldom had such a start.", "Of 161 random states and tops on covered faces, a search twice as long from another seed found one lower by over 0.1 eV for 29 (18%), by 1.12 eV at most, and only a higher one for 25. It found one for 1 of the 2 that had none.", "In 14 random cases with no spin in the narrower cells, VASP's r²SCAN+rVV10 gave the saddles' heights over their two ends within 0.008 eV of this program's on average (1.0% of their mean size), and 0.04 eV at worst."], "search": "The learned potential PET-MAD relaxed 73 starts, and then 32 changes to the lowest. Some were set aside, as it bonded to a spectator (6 starts); a spectator broke up (4 starts). Another learned potential relaxed the lowest again. DFT relaxed 4 of the proposed structures.", "reaction": "H2O(g) → OH* + 0.5 H2(g)", "its_energy_eV": {"covered": {"rev-vdW-DF2": -1.29, "r²SCAN+rVV10": -1.43, "optB88-vdW": -1.35, "RPBE": -0.66, "range": "0.77 eV, 65% of their mean size (0.14 eV without RPBE)", "signs": "agree"}, "clean": {"rev-vdW-DF2": -1.41, "r²SCAN+rVV10": -1.56, "optB88-vdW": -1.47, "RPBE": -0.88}}, "rise_from_the_clean_face_eV": {"rev-vdW-DF2": 0.12, "r²SCAN+rVV10": 0.13, "optB88-vdW": 0.12, "RPBE": 0.22, "range": "0.10 eV, 68% of their mean size (0.01 eV without RPBE)", "signs": "agree"}, "in_rev-vdW-DF2": {"bonded": "O to 3 Mo", "bonded_on_the_clean_face": "O to 3 Mo", "bonds_to_the_slab_Å": {"O1–Mo(s)": [2.15, 2.23, 2.24]}, "own_bonds_Å": {"O1–H2": 0.97}, "bader_charge_e": -0.65, "bader_charges_e": {"O1": -1.22, "H2": 0.57}, "work_function_eV": {"the_layer_alone": 3.73, "with_it": 3.59}, "wavenumbers_cm-1": "235 258 402 519 563 3624", "to_the_nearest_spectators_Å": ["H2–H(l) 3.33", "O1–H(l) 3.74", "O1–H(l) 5.76"], "structure_Å": "O1 0.00 0.00 1.32; H2 0.12 -0.03 2.28; Mo(s) -1.49 -0.87 -0.12; Mo(s) 1.29 -0.90 -0.14; Mo(s) 0.31 1.70 -0.09; H(l) 1.51 -3.04 2.67; H(l) -3.39 1.06 2.50; H(l) -3.50 -4.44 2.41"}, "notes": ["Some of the clean face's values are from a cell of another width."], "run_times": ["a search for a fragment's layers with the learned potential PET-MAD (172 atoms): 2,164 s on 16 vCPUs (Intel Xeon).", "anneals by molecular dynamics, and relaxations with a learned potential, and not DFT (136 atoms): 90 s on one shared H100.", "relaxations with a learned potential, and not DFT, 2 runs (136 to 138 atoms): 1 to 2 s each on one shared H100.", "rev-vdW-DF2 relaxation of a slab in our DFT code, 8 runs (136 to 138 atoms): 200 to 629 s each on 16 vCPUs (AMD EPYC, Intel Xeon).", "rev-vdW-DF2 single point on a slab in our DFT code, with a search for lower electronic states, 5 runs (136 to 138 atoms): 117 to 1,660 s each on 16 vCPUs (AMD EPYC, Intel Xeon).", "a search for a fragment's poses with the learned potential PET-MAD (102 atoms): 209 s on 16 vCPUs (Intel Xeon).", "a search for a fragment's poses among spectators with the learned potential PET-MAD (138 atoms): 766 s on 16 vCPUs (Intel Xeon).", "r²SCAN+rVV10 single point on a slab in our DFT code, with a search for lower electronic states, 2 runs (136 to 138 atoms): 258 to 2,522 s each on 16 vCPUs (AMD EPYC, Intel Xeon).", "optB88-vdW single point on a slab in our DFT code, with a search for lower electronic states, 2 runs (136 to 138 atoms): 177 to 295 s each on 16 vCPUs (Intel Xeon).", "RPBE single point on a slab in our DFT code, with a search for lower electronic states, 2 runs (136 to 138 atoms): 91 to 156 s each on 16 vCPUs (AMD EPYC, Intel Xeon).", "rev-vdW-DF2 force constants of an adsorbate by finite differences in our DFT code (138 atoms): 593 s on 16 vCPUs (AMD EPYC)."]}